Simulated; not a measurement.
{"material": "amorphous SiO₂/largely crystalline HfO₂ with an oxide layer of 50% Ce and 50% Li", "family": "dipole layers between amorphous silica and largely crystalline hafnia", "design": {"dopant": "Li", "codopant": "Ce", "share": 50}, "added_cations_1e14_per_cm2": {"Ce": 3.63, "Li": 3.63}, "method": "Learned potentials made this structure. NEP89 quenched the two films, and PET-MAD relaxed them, and then, with every mass set to 25 u, melted the middle of the stack at 5000 K, held it at 3200 K for 4.5 ps, cooled it to 1400 K in 9 ps and then to 100 K, and relaxed it. r²SCAN at 500 eV (PAW, Γ point, dipole correction) then relaxed it for up to 12 steps, towards 0.12 eV/Å. Atoms tagged 0 stayed where the potentials put them, and those tagged 2 moved as one body. The undoped stacks' and crystalline oxides' values were calculated beforehand in the DFT code, with the same PAW files. A threshold shift is the vacuum step of a blank, which is the same stack with a layer of HfO₂, less this stack's.", "check_against_measurements": "This method missed its check: for six elements, differences between mean shifts were 0.32 V off, where 0.25 was allowed and predicting no change gives 0.44. That supports a large change's direction, and not its size. The other quantities are unchecked. No measured shift was compared for Ce. No measured shift was compared for Li.", "limits": "There is no silicon channel, gate metal or fixed charge, and the layer was put at the interface by hand. The potentials have no explicit long-range electrostatics. PET-MAD's energies favour large dipoles more than r²SCAN's do, so it probably exaggerates differences between layers. The slab's free faces can set its gap. The melt's height is fixed by an assumed volume for each oxide, which the added thickness mostly repeats.", "note": "This is one small glass. Its step scatters from glass to glass by 0.6 to 1.2 V, depending on the layer, so only the mean of many is a prediction. A state's shares are as the DFT code divides it among the atoms, and another division would give other shares.", "zero_of_the_shifts": "The blank only adds HfO₂ to HfO₂, which should shift nothing, yet its vacuum step lies 0.26 ± 0.05 V from that of the stack with no layer, for an unknown cause. So the zero of these shifts is unsure by about that much, and those from the blank were mostly more negative than the measured ones.", "threshold_shift_of_all_cells_V": {"mean": -0.729, "standard_error": 0.064, "cells": 121, "mean_from_the_stack_with_no_layer": -0.467}, "r2SCAN": {"vacuum_step_hafnia_less_silica_eV": -0.84, "slab_gap_eV": 1.738, "highest_filled_state_shares": {"Si": 0.0, "O": 0.95, "Hf": 0.04, "Ce": 0.0, "Li": 0.0}, "lowest_empty_state_shares": {"Si": 0.0, "O": 0.04, "Hf": 0.0, "Ce": 0.95, "Li": 0.0}, "threshold_shift_V": -1.252, "largest_force_left_eV_per_angstrom": 0.117, "dopants": {"Ce": {"effective_coordination_number": 5.09, "oxygen_bond_angstrom": 2.259, "share_of_its_oxygens_on_Si": 0.38, "share_of_its_oxygens_on_Hf": 0.71}, "Li": {"effective_coordination_number": 3.49, "oxygen_bond_angstrom": 1.984, "share_of_its_oxygens_on_Si": 0.29, "share_of_its_oxygens_on_Hf": 0.79}}, "Si_O_Si_bridges": 42, "oxygens_on_one_Si": 12, "O_O_bonds": 0}, "structure_from_the_learned_potentials": {"cell_angstrom": [10.5, 10.5, 28.0], "elements": "Si O Si Si Si O O O O Si O O Si O O O O O Si O O Si O O Si Si O Si O Si O O O O Si O O Si O Si O O O Si Si O Si Si Si O Si O O O Si O O O O O O O O Si O O O O O Si O O O Hf Hf Hf Hf Hf Hf O Hf O Hf O O O O O Hf Hf O O O O Hf O O O Hf O O O O O Hf O O O O Hf Hf Hf Hf O O O O O O O O Hf O Hf O O O Hf O O O O Hf O O O O Hf O Hf O O Hf O Ce Li O Ce O Ce Ce O O O Li O O Li O O O Li", "tags": "111101100011101111100011001001100010010001111001001111000110010000110111121221211111212122211222211112121211212212112211112112211122112222221222111111111111111111", "positions_angstrom": [[8.52, 8.765, 11.805], [0.225, 10.372, 14.39], [5.667, 8.766, 10.865], [2.377, 7.518, 9.472], [8.864, 7.868, 6.268], [10.256, 2.144, 11.989], [1.605, 6.533, 10.514], [5.533, 2.681, 6.606], [7.373, 4.471, 5.966], [2.384, 2.802, 8.821], [1.02, 4.095, 15.718], [9.577, 4.035, 10.116], [5.747, 4.005, 11.412], [10.433, 10.126, 8.496], [4.931, 10.112, 10.349], [8.793, 1.338, 9.71], [8.763, 8.239, 10.274], [3.492, 1.828, 9.6], [7.773, 7.458, 9.268], [9.747, 3.645, 5.317], [7.304, 3.575, 8.41], [9.928, 2.061, 5.697], [5.707, 5.122, 12.613], [1.991, 8.716, 12.975], [4.35, 5.27, 8.726], [6.373, 3.944, 7.116], [2.572, 8.898, 10.356], [0.784, 9.171, 7.484], [3.167, 4.187, 8.606], [4.425, 5.474, 13.524], [1.158, 4.335, 11.774], [6.188, 0.344, 5.587], [8.029, 0.079, 7.432], [1.421, 7.861, 8.17], [0.233, 3.302, 10.982], [2.064, 2.247, 7.358], [4.922, 0.519, 7.94], [3.71, 2.88, 15.233], [10.311, 8.581, 6.347], [8.949, 4.845, 6.098], [3.718, 6.763, 8.805], [3.139, 5.886, 12.577], [6.91, 9.197, 11.828], [8.544, 4.532, 8.993], [4.834, 0.951, 9.467], [1.906, 10.106, 6.801], [2.13, 1.106, 6.225], [7.534, 2.018, 10.62], [5.07, 1.144, 6.439], [5.334, 5.141, 7.457], [3.16, 9.082, 11.933], [4.51, 8.102, 11.782], [6.239, 1.646, 9.758], [7.856, 5.885, 9.503], [7.746, 10.481, 5.826], [3.649, 1.097, 5.641], [9.071, 6.394, 5.593], [5.072, 4.765, 10.116], [3.674, 4.094, 14.139], [9.815, 1.931, 7.326], [0.899, 1.515, 5.226], [3.71, 10.457, 12.657], [9.45, 4.824, 7.655], [9.256, 0.728, 8.265], [8.181, 7.773, 7.753], [7.981, 8.925, 5.387], [5.163, 2.632, 12.066], [7.292, 3.616, 10.96], [8.751, 1.072, 5.109], [1.622, 5.866, 12.001], [6.252, 7.909, 9.629], [1.108, 2.63, 9.77], [1.782, 3.908, 18.745], [7.031, 9.204, 22.461], [7.054, 5.007, 18.636], [8.781, 6.62, 21.362], [5.278, 1.368, 21.36], [5.379, 2.346, 17.438], [5.278, 6.618, 21.364], [4.674, 9.58, 15.118], [8.632, 2.348, 17.053], [7.093, 8.878, 16.985], [0.027, 8.333, 14.0], [9.03, 3.872, 18.413], [1.777, 10.499, 22.831], [0.72, 6.414, 13.235], [0.034, 5.212, 20.883], [1.794, 6.495, 19.288], [0.03, 9.207, 22.462], [1.778, 6.618, 21.367], [0.026, 10.461, 20.878], [7.536, 0.176, 14.237], [1.799, 0.79, 19.246], [3.527, 10.456, 20.876], [0.03, 3.955, 22.464], [7.03, 2.482, 21.072], [1.777, 2.805, 22.888], [5.266, 6.305, 19.067], [0.096, 5.01, 18.806], [0.307, 8.982, 17.789], [8.793, 6.331, 19.232], [8.78, 8.056, 22.889], [9.3, 8.126, 15.576], [5.278, 10.497, 22.833], [8.832, 7.697, 17.476], [0.03, 7.737, 21.072], [7.04, 1.068, 17.169], [8.708, 9.161, 18.925], [8.777, 10.498, 22.837], [3.68, 10.397, 18.768], [8.78, 1.369, 21.362], [3.53, 9.205, 22.46], [10.376, 0.138, 18.772], [1.779, 8.058, 22.891], [2.51, 1.83, 14.958], [3.707, 1.098, 17.249], [7.031, 10.455, 20.876], [3.528, 7.731, 21.075], [0.067, 6.302, 17.254], [8.663, 1.211, 19.198], [5.171, 2.139, 15.175], [3.541, 4.928, 18.697], [0.029, 2.489, 21.069], [7.025, 10.213, 18.698], [1.56, 7.854, 15.476], [7.03, 7.731, 21.073], [8.776, 5.247, 22.834], [1.677, 7.62, 17.564], [9.572, 9.959, 12.064], [3.146, 8.978, 17.422], [5.279, 2.805, 22.886], [3.525, 5.204, 20.88], [9.259, 1.049, 13.531], [5.354, 1.139, 19.222], [7.027, 5.205, 20.878], [3.528, 2.482, 21.073], [5.277, 5.246, 22.836], [3.528, 3.953, 22.464], [8.781, 2.806, 22.89], [1.776, 1.37, 21.358], [5.221, 3.796, 18.891], [5.28, 8.056, 22.887], [7.029, 3.953, 22.462], [1.779, 5.248, 22.843], [2.788, 10.06, 15.001], [10.464, 0.518, 10.83], [8.846, 7.742, 12.974], [1.972, 5.596, 15.156], [7.179, 6.388, 17.196], [5.752, 0.858, 13.347], [5.262, 7.651, 17.022], [3.776, 3.628, 16.713], [3.253, 6.248, 17.161], [0.012, 1.507, 17.313], [7.718, 9.124, 15.202], [4.528, 6.457, 14.771], [7.651, 1.378, 12.084], [0.645, 2.226, 15.498], [5.304, 9.101, 18.792], [6.966, 3.635, 17.083], [9.17, 2.296, 15.112], [1.893, 2.213, 17.824]]}, "structure_after_r2SCAN": {"cell_angstrom": [10.5, 10.5, 28.0], "elements": "Si O Si Si Si O O O O Si O O Si O O O O O Si O O Si O O Si Si O Si O Si O O O O Si O O Si O Si O O O Si Si O Si Si Si O Si O O O Si O O O O O O O O Si O O O O O Si O O O Hf Hf Hf Hf Hf Hf O Hf O Hf O O O O O Hf Hf O O O O Hf O O O Hf O O O O O Hf O O O O Hf Hf Hf Hf O O O O O O O O Hf O Hf O O O Hf O O O O Hf O O O O Hf O Hf O O Hf O Ce Li O Ce O Ce Ce O O O Li O O Li O O O Li", "tags": "111101100011101111100011001001100010010001111001001111000110010000110111121221211111212122211222211112121211212212112211112112211122112222221222111111111111111111", "positions_angstrom": [[8.464, 8.749, 11.746], [0.318, 10.349, 14.309], [5.633, 8.766, 10.795], [2.378, 7.498, 9.432], [8.864, 7.868, 6.268], [10.288, 2.095, 11.948], [1.605, 6.473, 10.424], [5.533, 2.681, 6.606], [7.373, 4.471, 5.966], [2.384, 2.802, 8.821], [0.765, 3.785, 15.941], [9.57, 4.039, 10.143], [5.692, 3.993, 11.421], [10.433, 10.126, 8.496], [4.884, 10.098, 10.296], [8.783, 1.35, 9.698], [8.744, 8.213, 10.237], [3.476, 1.828, 9.601], [7.749, 7.431, 9.245], [9.747, 3.645, 5.317], [7.304, 3.575, 8.41], [9.928, 2.061, 5.697], [5.591, 5.101, 12.617], [1.973, 8.655, 12.878], [4.35, 5.27, 8.726], [6.373, 3.944, 7.116], [2.545, 8.882, 10.292], [0.784, 9.171, 7.484], [3.167, 4.187, 8.606], [4.363, 5.59, 13.543], [1.229, 4.278, 11.766], [6.188, 0.344, 5.587], [8.029, 0.079, 7.432], [1.421, 7.861, 8.17], [0.246, 3.277, 10.967], [2.064, 2.247, 7.358], [4.922, 0.519, 7.94], [3.668, 2.894, 15.099], [10.311, 8.581, 6.347], [8.949, 4.845, 6.098], [3.718, 6.763, 8.805], [3.06, 5.994, 12.613], [6.883, 9.253, 11.717], [8.55, 4.524, 8.992], [4.818, 0.964, 9.458], [1.906, 10.106, 6.801], [2.13, 1.106, 6.225], [7.52, 2.035, 10.606], [5.07, 1.144, 6.439], [5.334, 5.141, 7.457], [3.125, 9.089, 11.848], [4.492, 8.124, 11.744], [6.229, 1.633, 9.761], [7.841, 5.867, 9.5], [7.746, 10.481, 5.826], [3.649, 1.097, 5.641], [9.071, 6.394, 5.593], [5.064, 4.772, 10.113], [3.56, 4.301, 14.271], [9.815, 1.931, 7.326], [0.899, 1.515, 5.226], [3.565, 10.512, 12.508], [9.45, 4.824, 7.655], [9.256, 0.728, 8.265], [8.181, 7.773, 7.753], [7.981, 8.925, 5.387], [5.11, 2.606, 12.028], [7.25, 3.619, 10.975], [8.751, 1.072, 5.109], [1.606, 5.852, 11.913], [6.224, 7.885, 9.584], [1.088, 2.629, 9.733], [1.766, 3.691, 18.601], [7.025, 9.004, 22.164], [7.06, 4.81, 18.38], [8.775, 6.42, 21.066], [5.272, 1.168, 21.063], [5.38, 2.172, 17.216], [5.272, 6.417, 21.067], [4.722, 9.788, 14.727], [8.625, 2.151, 16.904], [7.079, 8.667, 16.7], [0.004, 8.316, 13.81], [9.0, 3.678, 18.231], [1.771, 10.299, 22.534], [0.52, 6.372, 12.997], [0.028, 5.011, 20.586], [1.782, 6.296, 18.98], [0.024, 9.007, 22.165], [1.772, 6.418, 21.07], [0.02, 10.26, 20.581], [7.582, 0.006, 14.101], [1.806, 0.583, 18.938], [3.521, 10.256, 20.579], [0.024, 3.754, 22.167], [7.024, 2.281, 20.775], [1.771, 2.605, 22.591], [5.234, 6.115, 18.733], [0.11, 4.798, 18.514], [0.347, 8.74, 17.586], [8.822, 6.148, 18.944], [8.775, 7.856, 22.592], [9.352, 8.036, 15.393], [5.272, 10.297, 22.536], [8.821, 7.518, 17.24], [0.024, 7.537, 20.775], [7.015, 0.883, 16.894], [8.695, 8.977, 18.656], [8.771, 10.297, 22.54], [3.664, 10.188, 18.457], [8.774, 1.169, 21.065], [3.524, 9.004, 22.164], [10.38, -0.093, 18.5], [1.773, 7.858, 22.594], [2.481, 1.879, 14.698], [3.718, 0.842, 16.89], [7.025, 10.254, 20.58], [3.522, 7.53, 20.778], [0.067, 6.097, 16.932], [8.652, 1.011, 18.892], [5.136, 2.2, 14.973], [3.515, 4.715, 18.412], [0.023, 2.288, 20.772], [6.996, 10.001, 18.4], [1.49, 7.56, 15.197], [7.024, 7.531, 20.776], [8.77, 5.046, 22.537], [1.727, 7.41, 17.258], [9.627, 9.846, 12.014], [3.167, 8.777, 17.064], [5.273, 2.605, 22.589], [3.52, 5.004, 20.584], [9.242, 0.969, 13.446], [5.317, 0.932, 18.924], [7.021, 5.005, 20.581], [3.522, 2.282, 20.776], [5.271, 5.046, 22.539], [3.522, 3.753, 22.167], [8.775, 2.605, 22.593], [1.77, 1.17, 21.061], [5.245, 3.607, 18.676], [5.274, 7.856, 22.59], [7.024, 3.752, 22.165], [1.773, 5.048, 22.546], [2.75, 10.097, 14.815], [10.52, 0.479, 10.794], [8.68, 7.746, 12.95], [1.361, 5.31, 14.995], [7.211, 6.169, 16.926], [5.735, 0.767, 13.28], [5.27, 7.391, 16.763], [3.686, 3.385, 16.668], [3.17, 5.96, 16.803], [0.006, 1.262, 17.045], [7.668, 8.76, 14.812], [4.83, 6.646, 14.642], [7.668, 1.37, 12.052], [0.595, 1.954, 15.346], [5.283, 8.9, 18.514], [6.963, 3.436, 16.851], [9.148, 2.223, 14.947], [1.833, 2.073, 17.597]]}, "run_times": ["melt and quench of 2 cells with the learned potential PET-MAD, 64 runs (162 atoms): 2,129 to 5,358 s each on 4 vCPUs (AMD EPYC, Intel Xeon).", "r²SCAN relaxation, 128 runs (162 atoms): 332 to 5,263 s each on 16 vCPUs (AMD EPYC, Intel Xeon).", "HSE06 single point, 4 runs (162 atoms): 456 to 1,578 s each on 16 vCPUs (AMD EPYC, Intel Xeon)."]}